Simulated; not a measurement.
{"formula": "Ti2CoIr2AuAl2", "space_group": "P-4m2", "property": "orbital make-up of the electronic states", "method": {"name": "r²SCAN, with Löwdin's projections of the states", "program": "our DFT code", "known_error": "In our tests on 61 crystals, our DFT code and VASP agreed within 0.05 eV on a centre and 1 point on a share nine times in ten, but another choice of orbitals often changes a share by 10 to 60% of itself, and typically moves a centre by 0.1 eV, or by 0.3 for an early metal's d and 0.7 for a metal's p."}, "notes": ["Our DFT code projects the states on free atoms' orbitals, made orthogonal by Löwdin's method, and our own script averages over energy, so counts and shares are approximate.", "A shell's centre is the mean energy of the middle 80% of its filled states, over all its element's atoms, and its marks are the means around their 10% and 90% points. Its count includes its share of the bonds, so a formally empty shell has one too.", "Energies are from the Fermi level, and states are counted down to −12 eV, or −17 for Ti 3d and Al 3p. A shell may have gaps between its marks, so its centre is a mean and needn't be a level. Weight in a distant band can pull a mark far out, and the centre too.", "Densities of states are of both spins, and are converged to about 5%, except beside narrow peaks and in dips. Those at the Fermi level are averaged over about 0.1 eV, so beside a steep edge they take in its tail.", "The rest of the states lies in shells that aren't named, such as most elements' outer s, or in no orbital, as between the atoms. Most metals' empty p shells aren't projected on, so their neighbours' counts and shares take in part of that weight.", "These states are calculated without spin–orbit coupling, which would split Au 5d and Ir 5d.", "The remaining notes are on the crystal's structure and ground state.", "r²SCAN puts the magnetic metals Cr, Fe and Co too low in energy beside many of their compounds, so one that has been made can seem unstable, most of all where that element is among its competing phases.", "r²SCAN can give a metal moments that are too large, or that the real one lacks, and can choose the wrong order."], "caution": "The crystal's structure or ground state is in some doubt; see the notes after the results.", "values": {"filled_shells": {"Ti 3d": {"electrons_per_atom": 2.9, "centre_eV": -2.77, "lower_mark_eV": -6.0, "upper_mark_eV": -0.4}, "Co 3d": {"electrons_per_atom": 7.8, "centre_eV": -2.53, "lower_mark_eV": -4.4, "upper_mark_eV": -1.3}, "Ir 5d": {"electrons_per_atom": 8.1, "centre_eV": -3.48, "lower_mark_eV": -5.6, "upper_mark_eV": -1.7}, "Au 5d": {"electrons_per_atom": 9.5, "centre_eV": -6.01, "lower_mark_eV": -7.2, "upper_mark_eV": -3.4}, "Al 3p": {"electrons_per_atom": 2.5, "centre_eV": -4.18, "lower_mark_eV": -7.3, "upper_mark_eV": -1.0}}, "states_at_the_fermi_level_per_eV_per_atom": 0.52, "mean_states_per_eV_per_atom_in_ranges_from_the_fermi_level": {"−1.5 to 0 eV": 0.49, "−0.3 to 0 eV": 0.47, "0 to 0.3 eV": 0.47, "0 to 1.5 eV": 0.76}, "shares_at_the_fermi_level_percent": {"Ti 3d": 43, "Ir 5d": 21, "Al 3p": 14, "Co 3d": 7, "Au 5d": 6, "the rest": 9}, "states_at_the_fermi_level_per_eV_per_atom_of_its_element": {"Ti 3d": 0.89, "Co 3d": 0.31, "Ir 5d": 0.43, "Au 5d": 0.25, "Al 3p": 0.29}}, "structure": {"cell": {"a": 4.281, "c": 6.304}, "sites": [["Ti", "2g", 0, 0.5, 0.2354], ["Co", "1a", 0, 0, 0], ["Ir", "1b", 0.5, 0.5, 0], ["Ir", "1d", 0, 0, 0.5], ["Au", "1c", 0.5, 0.5, 0.5], ["Al", "2g", 0, 0.5, 0.7607]], "relaxed_in": "r²SCAN", "starting_structure": "a calculated one from the Open Quantum Materials Database"}, "ground_state": {"method": "r²SCAN", "program": "our DFT code", "energy_above_hull_meV_per_atom": 89, "magnetic_order": "ferromagnetic", "kind_of_order_is_decided_in_this_method": false}, "notes_on_the_results": {"notes": ["Within 1.5 eV of the Fermi level the density of states, per eV and atom and averaged over about 0.1 eV, is highest (1.75) at the upper end of that range. Within 1.5 eV of the Fermi level it is lowest (0.32) at −0.85 eV.", "The remaining notes are on the crystal's structure and ground state.", "The magnetic order is undecided, since the lowest states are too close to rank with confidence."]}, "run_times": {"this_property": ["Our DFT code, r²SCAN single point with density of states (8 atoms, 384 k-points, 2,475-point k-mesh for the density of states, spin-polarised): 53 s on 16 vCPUs (Intel Xeon)."]}}